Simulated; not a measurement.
{"formula": "Mg5Zn2Al", "space_group": "P6_3/mmc", "property": "optical response and colour of a metal", "method": {"name": "r²SCAN", "program": "dft", "known_error": "In our tests on 21 metals, its reflectance near 633 nm missed the measured one by 4 percentage points in the median, but by 19 to 28 in copper, TiN and AuAl₂, and in an earlier test by 38 in VN."}, "notes": ["The spectrum is that of independent particles, without local fields or spin–orbit coupling. The free electrons' damping isn't calculated, but taken as 0.1 eV. The transitions between bands are smeared by 0.1 eV, and their lifetimes, which would smooth peaks and dips, are left out.", "A reflectance is a flat surface's at normal incidence, and the colour is that of its mirror reflection in daylight. They and ε are means over polarisations. The film is free-standing and has that mean ε, and the sunlight is AM1.5G. The sphere is far smaller than the wavelength, and a value for a range is a mean over photon energy.", "The lowest plasmon is taken as the first energy at which ε₁ rises through zero with an ε₂ under 2, or under 5 if that zero is sharp. The strongest peak of energy loss can lie far higher. Over 8 eV ε₁ often grazes zero, so the plasmon can be many eV wide, and another zero could have counted. Its energy hasn't been tested against measurement."], "values": {"unscreened_plasma_energy_of_free_electrons_eV": 5.37, "least_unscreened_plasma_energy_over_polarisations_eV": 4.33, "polarisation_of_plasmon_and_onset": "across c", "lowest_plasmon_eV": 11.63, "interband_onset_eV": null, "reflectance_percent": {"450 nm": 82, "550 nm": 80, "633 nm": 78, "650 nm": 77}, "permittivity_at_633_nm": {"ε1": -31, "ε2": 44}, "interband_ε2": {"0.5 eV": 52, "0.75 eV": 77, "1 eV": 44, "1.25 eV": 27, "1.5 eV": 36, "2 eV": 39, "3 eV": 7.5, "5 eV": 1.4}, "plasmonic_quality_−ε1/ε2_at_633_nm": 0.71, "colour_CIELAB": {"L*": 92, "a*": -1, "b*": -1, "C*": 1}, "sunlight_absorbed_by_an_opaque_piece_percent": 25, "daylight_through_a_10_nm_film_percent": 11, "width_of_hyperbolic_range_eV": 0.0, "absorption_of_a_small_sphere_in_water_um2_per_um3": {"400 to 700 nm": 6.5, "700 to 1350 nm": 3.5}, "mean_interband_ε2_from_800_to_2500_nm": 47}, "structure": {"cell": {"a": 4.654, "c": 17.504}, "sites": [["Mg", "2c", "1/3", "2/3", 0.25], ["Mg", "4e", 0, 0, 0.1542], ["Mg", "4f", "1/3", "2/3", 0.0503], ["Zn", "4f", "1/3", "2/3", 0.6054], ["Al", "2d", "1/3", "2/3", 0.75]], "relaxed_in": "r²SCAN", "starting_structure": "a calculated one from the Alexandria database"}, "ground_state": {"method": "r²SCAN", "program": "dft", "energy_above_hull_meV_per_atom": 88, "magnetic_order": "none"}, "notes_on_the_results": {"notes": ["The free electrons' plasma energy is 5.37 eV (5.8 across c and 4.3 along c). The plasmon is given for light polarised across c, where the crystal conducts best. That polarisation's ε₁ first rises through zero at 1.35 eV, but with an ε₂ of 17 that is too damped to count as a plasmon. The lowest zero that is sharp, or has little loss, is the plasmon at 11.63 eV.", "Up to 8 eV, the mean ε₂ of the transitions between bands has local peaks of 78 at 0.8 eV and 64 at 1.8 eV. For light polarised across c, the ε₂ of the transitions between bands is already over 1 at 0.3 eV, the lowest energy that is looked at, so no onset is given. A clear window, in which it stays under 1 just above the plasmon, is looked for only where the plasmon lies under 5 eV.", "At 633 nm, depending on the polarisation, it reflects 77% across c and 80% along c, a contrast of 3 points.", "Between 0.5 and 5 eV, a small sphere of it in water absorbs with its most prominent peak at 1.34 eV, where its cross-section for each volume is 6.6 μm² per μm³ and ε is −1.5 + 17i for the polarisation that absorbs most. By 5 eV that cross-section has risen further, to 148. The sphere's plasmon needs ε₁ near −3.5 and a small ε₂.", "From 0.42 eV to 0.77 eV, ε₁ is negative for one polarisation and positive for another, and that is the widest of several such stretches. But to count as hyperbolic it has to be larger in size than ε₂ in both, and no such range is 0.05 eV wide. Within that stretch it comes nearest at 0.56 eV, where ε is −80 + 56i across c and 46 + 100i along c."]}, "run_times": {"this_property": ["r²SCAN single point with independent-particle optics (16 atoms, 300 k-points, 174 bands, k·p interpolation between the k-points): 2.6 min on 4 vCPUs (AMD EPYC)."]}}